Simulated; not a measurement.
{"formula": "Hf2Pt2Cu2InAl", "space_group": "P-4m2", "property": "orbital make-up of the electronic states", "method": {"name": "r²SCAN, with Löwdin's projections of the states", "program": "our DFT code", "known_error": "In our tests on 61 crystals, our DFT code and VASP agreed within 0.05 eV on a centre and 1 point on a share nine times in ten, but another choice of orbitals often changes a share by 10 to 60% of itself, and typically moves a centre by 0.1 eV, or by 0.3 for an early metal's d and 0.7 for a metal's p."}, "notes": ["Our DFT code projects the states on free atoms' orbitals, made orthogonal by Löwdin's method, and our own script averages over energy, so counts and shares are approximate.", "A shell's centre is the mean energy of the middle 80% of its filled states, over all its element's atoms, and its marks are the means around their 10% and 90% points. Its count includes its share of the bonds, so a formally empty shell has one too.", "Energies are from the Fermi level, and states are counted down to −12 eV, or −17 for Hf 5d, In 5s, In 5p and Al 3p. A shell may have gaps between its marks, so its centre is a mean and needn't be a level. Weight in a distant band can pull a mark far out, and the centre too.", "Densities of states are of both spins, and are converged to about 5%, except beside narrow peaks and in dips. Those at the Fermi level are averaged over about 0.1 eV, so beside a steep edge they take in its tail.", "The rest of the states lies in shells that aren't named, such as most elements' outer s, or in no orbital, as between the atoms. Most metals' empty p shells aren't projected on, so their neighbours' counts and shares take in part of that weight.", "These states are calculated without spin–orbit coupling, which would split Hf 5d, In 5p and Pt 5d."], "values": {"filled_shells": {"Hf 5d": {"electrons_per_atom": 3.2, "centre_eV": -3.02, "lower_mark_eV": -6.2, "upper_mark_eV": -0.4}, "Pt 5d": {"electrons_per_atom": 8.9, "centre_eV": -4.14, "lower_mark_eV": -5.5, "upper_mark_eV": -2.3}, "Cu 3d": {"electrons_per_atom": 9.7, "centre_eV": -3.33, "lower_mark_eV": -4.4, "upper_mark_eV": -2.4}, "In 5s": {"electrons_per_atom": 1.1, "centre_eV": -6.86, "lower_mark_eV": -9.0, "upper_mark_eV": -2.2}, "In 5p": {"electrons_per_atom": 2.6, "centre_eV": -3.58, "lower_mark_eV": -6.8, "upper_mark_eV": -0.7}, "Al 3p": {"electrons_per_atom": 2.6, "centre_eV": -3.66, "lower_mark_eV": -6.7, "upper_mark_eV": -0.6}}, "states_at_the_fermi_level_per_eV_per_atom": 0.36, "mean_states_per_eV_per_atom_in_ranges_from_the_fermi_level": {"−1.5 to 0 eV": 0.5, "−0.3 to 0 eV": 0.46, "0 to 0.3 eV": 0.23, "0 to 1.5 eV": 0.26}, "shares_at_the_fermi_level_percent": {"Hf 5d": 48, "Pt 5d": 14, "Al 3p": 10, "Cu 3d": 10, "In 5p": 7, "the rest": 10}, "states_at_the_fermi_level_per_eV_per_atom_of_its_element": {"Hf 5d": 0.68, "Pt 5d": 0.21, "Cu 3d": 0.14, "In 5s": 0.014, "In 5p": 0.2, "Al 3p": 0.29}}, "structure": {"cell": {"a": 4.503, "c": 6.427}, "sites": [["Hf", "1a", 0, 0, 0], ["Hf", "1c", 0.5, 0.5, 0.5], ["Pt", "2g", 0, 0.5, 0.2666], ["Cu", "2g", 0, 0.5, 0.7335], ["In", "1b", 0.5, 0.5, 0], ["Al", "1d", 0, 0, 0.5]], "relaxed_in": "r²SCAN", "starting_structure": "a calculated one from the Open Quantum Materials Database"}, "ground_state": {"method": "r²SCAN", "program": "our DFT code", "energy_above_hull_meV_per_atom": 39, "magnetic_order": "none"}, "notes_on_the_results": {"notes": ["Within 1.5 eV of the Fermi level the density of states, per eV and atom and averaged over about 0.1 eV, is highest (0.57) at −1.25 eV. It stays above half of that from −2.03 to +0.08 eV, which reaches beyond those 1.5 eV. Within 1.5 eV of the Fermi level it is lowest (0.16) at +0.30 eV."]}, "run_times": {"this_property": ["Our DFT code, r²SCAN single point with density of states (8 atoms, 384 k-points, 2,250-point k-mesh for the density of states): 23 s on 16 vCPUs (AMD EPYC)."]}}